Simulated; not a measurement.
{"formula": "RbCdAsF6", "space_group": "P312", "property": "refractive index and optical absorption", "method": {"name": "r²SCAN by independent particles, moved to HSE06's gap, without excitons, local fields, phonons or spin–orbit coupling", "program": "dft", "known_error": "In our tests on 54 crystals with direct gaps over 1.2 eV, it missed the refractive index measured below the gap by 3% on average, while Abbe numbers were about a quarter too high, and absorption near the edge was often only half the measured."}, "notes": ["The onsets rest on HSE06's gap, which is too narrow in such halides, and leave out excitons, which lower a real edge and so take back part of that error. In our tests on five, that gap lay from 1.5 eV under the measured edge of absorption to 0.3 above it.", "The remaining notes are on the crystal's structure and ground state.", "The gap of a halide in r²SCAN is typically 25 to 35% too narrow, by our tests."], "structure": {"cell": {"a": 5.819, "c": 5.86}, "sites": [["Rb", "1a", 0, 0, 0], ["Cd", "1d", "1/3", "2/3", 0.5], ["As", "1f", "2/3", "1/3", 0.5], ["F", "6l", 0.3898, 0.0225, 0.6942]], "relaxed_in": "r²SCAN", "starting_structure": "a calculated one from the Alexandria database"}, "values": {"refractive_index_at_long_wavelengths": 1.54, "electronic_permittivity": 2.37, "refractive_index_at_589_nm": 1.56, "refractive_index_at_589_nm_by_polarisation": {"across c": 1.57, "along c": 1.53}, "birefringence_at_long_wavelengths": 0.037, "birefringence_at_589_nm": 0.041, "abbe_number": 35, "onset_of_direct_absorption_at_1_per_μm_eV": 5.67, "onset_above_band_gap_eV": 0.05, "onset_of_direct_absorption_at_10_per_μm_eV": 5.67, "direct_absorption_at_589_nm_per_μm": 0, "efficiency_of_an_ideal_solar_cell_0.5_μm_thick_by_direct_absorption_percent": 0.0}, "ground_state": {"method": "r²SCAN", "program": "dft", "energy_above_hull_meV_per_atom": 153, "magnetic_order": "none"}, "notes_on_the_results": {"notes": ["Every transition is moved up by 1.01 eV, which makes the least direct gap 5.67 eV, as in HSE06. The band gap in HSE06 is 5.62 eV, and without phonons nothing is absorbed between the two.", "The transition across r²SCAN's least direct gap, at M, is allowed: its Kane energy 2|p|²/m is 1.52 eV, as a mean over polarisations (2.3 across c and 0.00 along c).", "Some polarisation reaches 1 per μm at 5.67 eV, and at 5.76 eV all of them do, a spread of 0.09 eV. By axis, it is first reached at 5.67 eV across c and 5.76 eV along c.", "Up to 13 eV, the mean ε₂, smoothed by 0.1 eV, has 7 peaks, of which the lowest in energy and the most prominent are 3.0 at 5.9 eV, 2.9 at 6.6 eV, 2.3 at 8.7 eV and 2.7 at 10.4 eV."]}, "run_times": {"this_property": ["HSE06 single point with band energies (9 atoms, 4×4×4 k-mesh, bands at 4 k-points): 33 s on 16 vCPUs (Intel Xeon).", "r²SCAN single point with independent-particle optics (9 atoms, 5×5×5 k-mesh, 77 bands, k·p interpolation between the k-points): 31 s on 4 vCPUs (Intel Xeon).", "r²SCAN single point with independent-particle optics (9 atoms, 5×5×5 k-mesh, 1 k-point for the optics, 21 empty bands): 15 s on 4 vCPUs (Intel Xeon).", "Together these used 12 vCPU-minutes."]}}